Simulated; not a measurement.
{"formula": "Sn4As2P", "space_group": "I-42m", "property": "Mössbauer parameters", "of": {"nucleus": "119Sn"}, "method": {"name": "r²SCAN+rVV10", "program": "dft", "known_error": "In our tests its isomer shifts missed 27 measured ones by 0.12 mm/s on average, and its splittings were typically a quarter off, and too large for tin(II)."}, "notes": ["The parameters are for atoms at rest. Velocities are for the γ ray of 23.87 keV. The splitting has the sign of eQVzz, for the excited level's tabulated quadrupole moment Q of −132 mb (Stone, IAEA, INDC(NDS)-0833, 2021).", "The isomer shift is against CaSnO₃ or SnO₂, from the density at the nucleus by a straight line that is fitted to the measured shifts of 27 sites. How well it ranks similar crystals hasn't been tested.", "Spin–orbit coupling is left out, which can move the gradients at and beside Sn. In our tests it moved some heavy elements' by next to nothing, and Bi's in Bi₂Se₃ by over half."], "structure": {"cell": {"a": 5.801, "c": 11.469}, "sites": [["Sn", "8i", 0.2114, 0.2114, 0.4013], ["As", "4d", 0, 0.5, 0.25], ["P", "2a", 0, 0, 0]], "relaxed_in": "r²SCAN+rVV10", "starting_structure": "a calculated one from the Alexandria database"}, "values": {"sites": {"Sn": {"isomer_shift_mm_per_s": 2.56, "quadrupole_splitting_mm_per_s": 0.36, "Vzz_1e21_V_per_m2": -4.21, "asymmetry": 0.35, "Vzz_axis": "at 63° to its shortest bond (to P)"}}}, "ground_state": {"method": "r²SCAN+rVV10", "program": "dft", "energy_above_hull_meV_per_atom": 90, "magnetic_order": "none"}, "notes_on_the_results": {"notes": ["By Löwdin's projections, Sn's valence shell holds 1.57 s and 2.22 p electrons, of which the p orbital along the axis of Vzz holds 0.80 electrons, and the two across it 0.71 each on average. These counts move charge from anions to cations, so they compare only between sites with like neighbours, and to about 0.03 electron. In our tests an imbalance of under 0.2 electron followed the gradient poorly. In a few test crystals an s electron was worth about +3.6 mm/s of shift, and a p electron −0.4."]}, "run_times": {"this_property": ["r²SCAN+rVV10 single point with electric field gradients, 2 runs (7 atoms): 15 s (972 k-points) and 16 s (2,025 k-points) on 16 vCPUs (AMD EPYC).", "r²SCAN+rVV10 single point (7 atoms, 432 k-points): 37 s on 4 vCPUs (Intel Xeon).", "Together these used 11 vCPU-minutes."]}}